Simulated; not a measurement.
{"formula": "Sr2PtSb2", "space_group": "C2/m", "property": "relaxed structure and formation energy", "method": {"name": "r²SCAN+rVV10", "program": "our DFT code"}, "notes": ["A learned potential took the relaxation's first steps, and DFT finished it. No distortion of lower symmetry was looked for, except any that an order of spins or orbitals brings, so the crystal may be unstable against one.", "The values with spin–orbit coupling rest on a further run, with no atom moved. All the others leave it out. In our tests on six compounds, our DFT code and VASP differed by 0.01 eV per atom on average in the coupling's effect on the formation energy.", "The hull is built from a list of measured and predicted phases of these elements, in the same method. Most of those were relaxed by a learned potential and then loosely by DFT, which in a few left the potential's cell as it was.", "In our tests the cohesive energies of 22 transition metals missed by 0.4 eV per atom on average, and a compound carries its elements' errors in proportion.", "The states at the Fermi level are averaged over about 0.1 eV.", "A label such as Sr1 counts that element's sites, in the structure's order.", "The formation energy is relative to fcc Sr (ferromagnetic in r²SCAN+rVV10, unlike the real metal; the moments lower that metal by about 8 meV per Sr atom), fcc Pt and rhombohedral Sb.", "Our list of phases has no other structure of this formula, so none was compared."], "structure": {"cell": {"a": 11.801, "b": 4.621, "c": 11.906, "beta": 115.56}, "sites": [["Sr", "4i", 0.0887, 0, 0.3963], ["Sr", "4i", 0.3012, 0, 0.8581], ["Pt", "4i", 0.4352, 0, 0.1893], ["Sb", "4i", 0.045, 0, 0.9062], ["Sb", "4i", 0.3666, 0, 0.3751]], "relaxed_in": "r²SCAN+rVV10", "before_relaxation": {"source": "a calculated one from the Alexandria database", "space_group": "C2/m", "cell": {"a": 11.895, "b": 4.691, "c": 12.018, "beta": 115.86}, "sites": [["Sr", "4i", 0.0892, 0, 0.3964], ["Sr", "4i", 0.3008, 0, 0.8581], ["Pt", "4i", 0.4367, 0, 0.1898], ["Sb", "4i", 0.0449, 0, 0.9055], ["Sb", "4i", 0.3691, 0, 0.377]]}}, "values": {"formation_energy_eV_per_atom": -1.049, "energy_above_hull_meV_per_atom": 57, "cohesive_energy_eV_per_atom": 4.17, "band_gap_eV": 0.0, "states_at_fermi_level_per_eV_per_atom": 0.52, "unenhanced_sommerfeld_coefficient_mJ_per_K2_per_mol_of_atoms": 1.21, "density_g_per_cm3": 6.96, "volume_Å3_per_atom": 29.28, "magnetic_order": "none", "formation_energy_with_spin_orbit_eV_per_atom": -1.033, "band_gap_with_spin_orbit_eV": 0.0, "states_at_fermi_level_with_spin_orbit_per_eV_per_atom": 0.51, "dimensions_of_bonding": 3, "is_polar": false, "nearest_neighbours_Å": {"Pt–Sb": 2.63, "Sr–Sb": 3.25}, "neighbours": {"Sr1": "6 Sb at 3.25 to 3.43 Å, 2 Pt at 3.29 Å and 4 Sr (1 at 3.86, 2 at 4.22 and 1 at 4.28 Å)", "Sr2": "7 Sb at 3.31 to 3.54 Å and 4 Pt (1 at 3.39, 2 at 3.48 and 1 at 3.56 Å)", "Pt": "3 Sb (2 at 2.63 and 1 at 2.66 Å) and 6 Sr at 3.29 to 3.56 Å", "Sb1": "2 Pt at 2.63 Å, 1 Sb at 2.86 Å and 6 Sr at 3.25 to 3.54 Å", "Sb2": "1 Pt at 2.66 Å, 1 Sb at 3.27 Å and 7 Sr at 3.40 to 3.50 Å"}, "lowest_mixture_of_other_formulas": [{"formula": "SrPtSb", "space_group": "I4_1md", "share_of_atoms": 0.533, "formation_energy_eV_per_atom": -1.065, "structure_is_from": "Alexandria"}, {"formula": "Sr5Sb4", "space_group": "Cmce", "share_of_atoms": 0.4, "formation_energy_eV_per_atom": -1.254, "structure_is_by_analogy": true}, {"formula": "PtSb2", "space_group": "Pa-3", "share_of_atoms": 0.067, "formation_energy_eV_per_atom": -0.53, "structure_is_from": "the Materials Project"}], "energy_above_that_mixture_meV_per_atom": 57}, "notes_on_the_results": {"notes": ["No lower state came from starting with parallel or opposed spins."], "on_the_method": {"known_error": "On compounds with a large volume per atom in our tests, it missed measured formation enthalpies by 0.06 eV per atom and volumes by 1.7% on average. Its competing phases and elements may have used any of our builds. Put on one zero, their energies agreed within 0.13 meV per atom in nine of ten, but about one magnetic run in fifty ended in another state."}}, "run_times": {"relaxation_and_ground_state": ["The learned potential PET-MAD, first guess at the structure, which DFT may not use (10 atoms): 15 s on 4 vCPUs (AMD EPYC).", "Our DFT code, r²SCAN+rVV10 single point, 3 runs (10 atoms): from 10 s (120 k-points, light settings) to 22 s (40 k-points, spin-polarised) on 4 vCPUs (AMD EPYC), summing to 48 s.", "Our DFT code, r²SCAN+rVV10 single point, 8 runs: from 10 s (10 atoms, 120 k-points, spin-polarised, light settings) to 76 s (20 atoms, 60 k-points, spin-polarised, light settings) on 16 vCPUs, summing to 4.1 min.", "Our DFT code, r²SCAN+rVV10 relaxation, 2 runs (10 atoms): 22 s (128 k-points, 8 steps) and 41 s (384 k-points, 6 steps) on 16 vCPUs (AMD EPYC).", "Our DFT code, r²SCAN+rVV10 single point with band energies (10 atoms, 196 k-points, bands at 253 k-points): 23 s on 16 vCPUs (AMD EPYC).", "Our DFT code, r²SCAN+rVV10 single point with density of states (10 atoms, 100 k-points, 800-point k-mesh for the density of states): 20 s on 16 vCPUs (AMD EPYC).", "Our DFT code, r²SCAN+rVV10+SOC single point with density of states (10 atoms, 100 k-points, 800-point k-mesh for the density of states): 64 s on 16 vCPUs (AMD EPYC).", "Together these used 1.9 vCPU-hours."]}}